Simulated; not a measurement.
{"material": "amorphous Hf₀.₆Zr₀.₄O₂ on GaN", "family": "amorphous insulators on GaN and silicon carbide", "design": {"channel": "GaN", "host": "Hf", "guest": "Zr", "share": 0.4, "nitrogen": 0}, "what": "one periodic stack of amorphous Hf₀.₆Zr₀.₄O₂ and GaN(0001), with two interfaces", "formula": "Ga120Hf21Zr14H18N120O79", "method": "Quenched from the melt with the learned potential PET-MAD, and partly relaxed in r²SCAN with the channel's inner planes held. The barriers use this stack's line-up, HSE06 edges for the channel, and dielectric-dependent PBE0 edges for the vibrating glass. The channel is two mirrored halves, whose backs are capped with hydrogen and face each other across a gap.", "check_against_measurements": {"summary": "Barriers for holes were compared with 18 photoemission values from three groups, mostly of simple oxides on GaN. A change of insulator within one group's values was 0.63 eV off, against 1.03 eV for predicting no change, but among the metal oxides alone it was hardly better than predicting no change. Barriers for electrons failed the same check (1.6 eV off, no better than no change), and oxynitrides, the interface's own dipole and the other properties are unchecked.", "properties": {"barrier for holes": {"bar": "missed, with an error in a change of 0.63 eV, where 0.5 was allowed and predicting no change gives 1.03", "least_change_taken_as_resolved": "0.65 eV"}}, "failed": {"barrier for electrons": "an error in a change of 1.63 eV, against a bar of 0.50 and 1.60 for predicting no change"}}, "known_limit": "Against 12 measured cases on GaN and SiC, ten of this method's conduction edges were within about 0.8 eV, as often high as low. MgO's was about 3 eV too low, and that of an oxide of Al and Ti 1.5 eV too high. So a change in the barrier for electrons between insulators was no better than predicting none.", "caveats": ["By our own rule, a cell is partly crystallised if its cations' strongest Bragg peak is over half a perfect crystal's. Glassy ones have 0.15 to 0.4 of it, and some lie between.", "The hybrid's gaps of these glasses can miss those of real films by about 2 eV either way. Silica's is 9.9 eV against a measured 8.9 (Afanas'ev and Stesmans, 2000), and MgO's barriers on GaN are 2.3 eV for holes and 0.1 for electrons, against a measured 1.2 and 2.8 (Supardan and colleagues, 2019)."], "against_photoemission": "This very pair wasn't compared. In the check's HfO₂ on GaN, the barrier for holes is 0.31 eV above the median of 2 series of measurements (whose values span 1.3 eV). This design may miss by another amount.", "quench_ps": 13.8, "partly_crystallised": false, "strongest_bragg_peak_of_the_cations": 0.314, "barriers_ev": {"electrons": 1.605, "holes": 1.038}, "r2scan_gap_at_one_k_point_ev": 2.38, "largest_force_left_ev_angstrom": 0.049, "structure_from_learned_potential": {"lattice_angstrom": [[9.567, 5.524, 0.0], [-9.567, 5.524, 0.0], [0.0, 0.0, 44.2]], "sites_fractional": [["Ga", 0.9993, 0.5033, 0.6366], ["Ga", 0.1677, 0.8321, 0.6334], ["Ga", 0.9972, 0.9953, 0.6357], ["Ga", 0.1631, 0.3302, 0.6343], ["Ga", 0.3272, 0.6643, 0.633], ["Ga", 0.3321, 0.1663, 0.6337], ["Ga", 0.4994, 0.5058, 0.633], ["Ga", 0.6688, 0.8345, 0.6349], ["Ga", 0.5018, 0.0018, 0.637], ["Ga", 0.6684, 0.3313, 0.6361], ["Ga", 0.8281, 0.6607, 0.6361], ["Ga", 0.8362, 0.1647, 0.6349], ["N", 0.1632, 0.6653, 0.6189], ["N", 0.3366, 0.002, 0.6204], ["N", 0.1637, 0.1624, 0.6202], ["N", 0.3285, 0.4974, 0.6193], ["N", 0.4998, 0.8346, 0.6216], ["N", 0.5015, 0.3353, 0.6216], ["N", 0.6674, 0.6684, 0.6196], ["N", 0.8338, 0.999, 0.6199], ["N", 0.6678, 0.165, 0.6212], ["N", 0.831, 0.4975, 0.6208], ["N", 0.997, 0.8284, 0.6214], ["N", 0.9989, 0.3355, 0.6212], ["Ga", 0.1655, 0.666, 0.5755], ["Ga", 0.3344, 0.0002, 0.5761], ["Ga", 0.166, 0.1658, 0.576], ["Ga", 0.3324, 0.4995, 0.5755], ["Ga", 0.5004, 0.8342, 0.5766], ["Ga", 0.5009, 0.3337, 0.5765], ["Ga", 0.6675, 0.6673, 0.5758], ["Ga", 0.8335, 0.0, 0.576], ["Ga", 0.6667, 0.1663, 0.5766], ["Ga", 0.8333, 0.4998, 0.5766], ["Ga", 0.9991, 0.8325, 0.5766], ["Ga", 0.9998, 0.3343, 0.5766], ["N", 0.0, 0.5, 0.5615], ["N", 0.1667, 0.8333, 0.5615], ["N", 0.0, 0.0, 0.5615], ["N", 0.1667, 0.3333, 0.5615], ["N", 0.3333, 0.6667, 0.5615], ["N", 0.3333, 0.1667, 0.5615], ["N", 0.5, 0.5, 0.5615], ["N", 0.6667, 0.8333, 0.5615], ["N", 0.5, 0.0, 0.5615], ["N", 0.6667, 0.3333, 0.5615], ["N", 0.8333, 0.6667, 0.5615], ["N", 0.8333, 0.1667, 0.5615], ["Ga", 0.0, 0.5, 0.5173], ["Ga", 0.1667, 0.8333, 0.5173], ["Ga", 0.0, 0.0, 0.5173], ["Ga", 0.1667, 0.3333, 0.5173], ["Ga", 0.3333, 0.6667, 0.5173], ["Ga", 0.3333, 0.1667, 0.5173], ["Ga", 0.5, 0.5, 0.5173], ["Ga", 0.6667, 0.8333, 0.5173], ["Ga", 0.5, 0.0, 0.5173], ["Ga", 0.6667, 0.3333, 0.5173], ["Ga", 0.8333, 0.6667, 0.5173], ["Ga", 0.8333, 0.1667, 0.5173], ["N", 0.1667, 0.6667, 0.5028], ["N", 0.3333, 1.0, 0.5028], ["N", 0.1667, 0.1667, 0.5028], ["N", 0.3333, 0.5, 0.5028], ["N", 0.5, 0.8333, 0.5028], ["N", 0.5, 0.3333, 0.5028], ["N", 0.6667, 0.6667, 0.5028], ["N", 0.8333, 1.0, 0.5028], ["N", 0.6667, 0.1667, 0.5028], ["N", 0.8333, 0.5, 0.5028], ["N", 0.0, 0.8333, 0.5028], ["N", 1.0, 0.3333, 0.5028], ["Ga", 0.1667, 0.6667, 0.4585], ["Ga", 0.3333, 1.0, 0.4585], ["Ga", 0.1667, 0.1667, 0.4585], ["Ga", 0.3333, 0.5, 0.4585], ["Ga", 0.5, 0.8333, 0.4585], ["Ga", 0.5, 0.3333, 0.4585], ["Ga", 0.6667, 0.6667, 0.4585], ["Ga", 0.8333, 1.0, 0.4585], ["Ga", 0.6667, 0.1667, 0.4585], ["Ga", 0.8333, 0.5, 0.4585], ["Ga", 0.0, 0.8333, 0.4585], ["Ga", 1.0, 0.3333, 0.4585], ["N", 0.0, 0.5, 0.444], ["N", 0.1667, 0.8333, 0.444], ["N", 0.0, 0.0, 0.444], ["N", 0.1667, 0.3333, 0.444], ["N", 0.3333, 0.6667, 0.444], ["N", 0.3333, 0.1667, 0.444], ["N", 0.5, 0.5, 0.444], ["N", 0.6667, 0.8333, 0.444], ["N", 0.5, 0.0, 0.444], ["N", 0.6667, 0.3333, 0.444], ["N", 0.8333, 0.6667, 0.444], ["N", 0.8333, 0.1667, 0.444], ["Ga", 0.0, 0.5, 0.3997], ["Ga", 0.1667, 0.8333, 0.3997], ["Ga", 0.0, 0.0, 0.3997], ["Ga", 0.1667, 0.3333, 0.3997], ["Ga", 0.3333, 0.6667, 0.3997], ["Ga", 0.3333, 0.1667, 0.3997], ["Ga", 0.5, 0.5, 0.3997], ["Ga", 0.6667, 0.8333, 0.3997], ["Ga", 0.5, 0.0, 0.3997], ["Ga", 0.6667, 0.3333, 0.3997], ["Ga", 0.8333, 0.6667, 0.3997], ["Ga", 0.8333, 0.1667, 0.3997], ["N", 0.1667, 0.6667, 0.3853], ["N", 0.3333, 1.0, 0.3853], ["N", 0.1667, 0.1667, 0.3853], ["N", 0.3333, 0.5, 0.3853], ["N", 0.5, 0.8333, 0.3853], ["N", 0.5, 0.3333, 0.3853], ["N", 0.6667, 0.6667, 0.3853], ["N", 0.8333, 1.0, 0.3853], ["N", 0.6667, 0.1667, 0.3853], ["N", 0.8333, 0.5, 0.3853], ["N", 0.0, 0.8333, 0.3853], ["N", 1.0, 0.3333, 0.3853], ["H", 0.3333, 1.0, 0.3622], ["H", 0.1667, 0.1667, 0.3622], ["H", 0.3333, 0.5, 0.3622], ["H", 0.5, 0.8333, 0.3622], ["H", 0.6667, 0.6667, 0.3622], ["H", 0.6667, 0.1667, 0.3622], ["H", 0.8333, 0.5, 0.3622], ["H", 0.0, 0.8333, 0.3622], ["H", 1.0, 0.3333, 0.3622], ["Ga", 0.9991, 0.5029, 0.9999], ["Ga", 0.1664, 0.8317, 0.9983], ["Ga", 0.9973, 0.9983, 0.9994], ["Ga", 0.1689, 0.332, 0.0012], ["Ga", 0.3314, 0.663, 0.0012], ["Ga", 0.3326, 0.1627, 0.9988], ["Ga", 0.5017, 0.4973, 0.0009], ["Ga", 0.6603, 0.829, 0.0037], ["Ga", 0.4988, 0.9974, 0.9988], ["Ga", 0.6656, 0.3286, 0.9976], ["Ga", 0.8314, 0.6689, 0.0019], ["Ga", 0.8332, 0.1654, 0.9993], ["N", 0.1652, 0.6664, 0.0145], ["N", 0.3329, 0.9972, 0.0133], ["N", 0.1658, 0.1635, 0.014], ["N", 0.3348, 0.4975, 0.0149], ["N", 0.4951, 0.833, 0.0156], ["N", 0.5001, 0.3279, 0.014], ["N", 0.6633, 0.6632, 0.0164], ["N", 0.8306, 0.9996, 0.0149], ["N", 0.6653, 0.1639, 0.0133], ["N", 0.8298, 0.4978, 0.0136], ["N", 0.0017, 0.8334, 0.0143], ["N", 0.0009, 0.3342, 0.0137], ["Ga", 0.1665, 0.6672, 0.0585], ["Ga", 0.3333, 0.9995, 0.058], ["Ga", 0.1669, 0.1659, 0.0584], ["Ga", 0.3339, 0.4998, 0.059], ["Ga", 0.4991, 0.8339, 0.0593], ["Ga", 0.5003, 0.3321, 0.0583], ["Ga", 0.6661, 0.6657, 0.0598], ["Ga", 0.8336, 0.0006, 0.0589], ["Ga", 0.6663, 0.1664, 0.058], ["Ga", 0.8325, 0.4991, 0.0583], ["Ga", 0.001, 0.8338, 0.0585], ["Ga", 0.0002, 0.3336, 0.0584], ["N", 0.0, 0.5, 0.0732], ["N", 0.1667, 0.8333, 0.0732], ["N", 0.0, 0.0, 0.0732], ["N", 0.1667, 0.3333, 0.0732], ["N", 0.3333, 0.6667, 0.0732], ["N", 0.3333, 0.1667, 0.0732], ["N", 0.5, 0.5, 0.0732], ["N", 0.6667, 0.8333, 0.0732], ["N", 0.5, 0.0, 0.0732], ["N", 0.6667, 0.3333, 0.0732], ["N", 0.8333, 0.6667, 0.0732], ["N", 0.8333, 0.1667, 0.0732], ["Ga", 0.0, 0.5, 0.1175], ["Ga", 0.1667, 0.8333, 0.1175], ["Ga", 0.0, 0.0, 0.1175], ["Ga", 0.1667, 0.3333, 0.1175], ["Ga", 0.3333, 0.6667, 0.1175], ["Ga", 0.3333, 0.1667, 0.1175], ["Ga", 0.5, 0.5, 0.1175], ["Ga", 0.6667, 0.8333, 0.1175], ["Ga", 0.5, 0.0, 0.1175], ["Ga", 0.6667, 0.3333, 0.1175], ["Ga", 0.8333, 0.6667, 0.1175], ["Ga", 0.8333, 0.1667, 0.1175], ["N", 0.1667, 0.6667, 0.132], ["N", 0.3333, 1.0, 0.132], ["N", 0.1667, 0.1667, 0.132], ["N", 0.3333, 0.5, 0.132], ["N", 0.5, 0.8333, 0.132], ["N", 0.5, 0.3333, 0.132], ["N", 0.6667, 0.6667, 0.132], ["N", 0.8333, 1.0, 0.132], ["N", 0.6667, 0.1667, 0.132], ["N", 0.8333, 0.5, 0.132], ["N", 0.0, 0.8333, 0.132], ["N", 1.0, 0.3333, 0.132], ["Ga", 0.1667, 0.6667, 0.1763], ["Ga", 0.3333, 1.0, 0.1763], ["Ga", 0.1667, 0.1667, 0.1763], ["Ga", 0.3333, 0.5, 0.1763], ["Ga", 0.5, 0.8333, 0.1763], ["Ga", 0.5, 0.3333, 0.1763], ["Ga", 0.6667, 0.6667, 0.1763], ["Ga", 0.8333, 1.0, 0.1763], ["Ga", 0.6667, 0.1667, 0.1763], ["Ga", 0.8333, 0.5, 0.1763], ["Ga", 0.0, 0.8333, 0.1763], ["Ga", 1.0, 0.3333, 0.1763], ["N", 0.0, 0.5, 0.1908], ["N", 0.1667, 0.8333, 0.1908], ["N", 0.0, 0.0, 0.1908], ["N", 0.1667, 0.3333, 0.1908], ["N", 0.3333, 0.6667, 0.1908], ["N", 0.3333, 0.1667, 0.1908], ["N", 0.5, 0.5, 0.1908], ["N", 0.6667, 0.8333, 0.1908], ["N", 0.5, 0.0, 0.1908], ["N", 0.6667, 0.3333, 0.1908], ["N", 0.8333, 0.6667, 0.1908], ["N", 0.8333, 0.1667, 0.1908], ["Ga", 0.0, 0.5, 0.235], ["Ga", 0.1667, 0.8333, 0.235], ["Ga", 0.0, 0.0, 0.235], ["Ga", 0.1667, 0.3333, 0.235], ["Ga", 0.3333, 0.6667, 0.235], ["Ga", 0.3333, 0.1667, 0.235], ["Ga", 0.5, 0.5, 0.235], ["Ga", 0.6667, 0.8333, 0.235], ["Ga", 0.5, 0.0, 0.235], ["Ga", 0.6667, 0.3333, 0.235], ["Ga", 0.8333, 0.6667, 0.235], ["Ga", 0.8333, 0.1667, 0.235], ["N", 0.1667, 0.6667, 0.2495], ["N", 0.3333, 1.0, 0.2495], ["N", 0.1667, 0.1667, 0.2495], ["N", 0.3333, 0.5, 0.2495], ["N", 0.5, 0.8333, 0.2495], ["N", 0.5, 0.3333, 0.2495], ["N", 0.6667, 0.6667, 0.2495], ["N", 0.8333, 1.0, 0.2495], ["N", 0.6667, 0.1667, 0.2495], ["N", 0.8333, 0.5, 0.2495], ["N", 0.0, 0.8333, 0.2495], ["N", 1.0, 0.3333, 0.2495], ["H", 0.3333, 1.0, 0.2726], ["H", 0.1667, 0.1667, 0.2726], ["H", 0.3333, 0.5, 0.2726], ["H", 0.5, 0.8333, 0.2726], ["H", 0.6667, 0.6667, 0.2726], ["H", 0.6667, 0.1667, 0.2726], ["H", 0.8333, 0.5, 0.2726], ["H", 0.0, 0.8333, 0.2726], ["H", 1.0, 0.3333, 0.2726], ["Zr", 0.3396, 0.3399, 0.9324], ["O", 0.1409, 0.5315, 0.9103], ["O", 0.8458, 0.1513, 0.6769], ["O", 0.6687, 0.8227, 0.6768], ["Zr", 0.2942, 0.0006, 0.9225], ["O", 0.477, 0.5215, 0.6742], ["O", 0.3513, 0.5015, 0.7259], ["O", 0.0232, 0.9406, 0.8434], ["Hf", 0.6794, 0.156, 0.9244], ["Zr", 0.1657, 0.6687, 0.7038], ["Zr", 0.706, 0.9299, 0.8713], ["O", 0.7111, 0.1192, 0.8784], ["O", 0.7836, 0.3561, 0.7335], ["Hf", 0.8961, 0.6781, 0.7795], ["Hf", 0.227, 0.9339, 0.772], ["O", 0.0114, 0.8889, 0.7795], ["O", 0.2532, 0.1129, 0.7906], ["O", 0.4932, 0.7489, 0.8884], ["Zr", 0.4857, 0.69, 0.702], ["O", 0.415, 0.9631, 0.7918], ["O", 0.8544, 0.6563, 0.7348], ["O", 0.6888, 0.9602, 0.9185], ["O", 0.4048, 0.5628, 0.841], ["O", 0.3048, 0.8088, 0.9092], ["Hf", 0.3414, 0.3475, 0.6984], ["O", 0.3472, 0.4808, 0.9], ["O", 0.561, 0.3181, 0.7847], ["O", 0.8938, 0.6428, 0.8309], ["O", 0.1021, 0.5272, 0.7398], ["O", 0.668, 0.6617, 0.9112], ["O", 0.8049, 0.6781, 0.9608], ["O", 0.1904, 0.8473, 0.73], ["Hf", 0.3368, 0.0111, 0.7001], ["O", 0.0575, 0.2152, 0.7979], ["O", 0.572, 0.4347, 0.8479], ["O", 0.7541, 0.9021, 0.7955], ["O", 0.5116, 0.0307, 0.6805], ["O", 0.2627, 0.1645, 0.9034], ["O", 0.6968, 0.6056, 0.7931], ["Hf", 0.3872, 0.269, 0.7645], ["O", 0.5561, 0.1933, 0.8388], ["Zr", 0.7175, 0.4726, 0.7105], ["Hf", 0.0768, 0.0847, 0.8786], ["Hf", 0.5338, 0.5631, 0.8771], ["O", 0.6282, 0.0217, 0.7366], ["O", 0.5853, 0.9266, 0.8344], ["O", 0.3243, 0.1554, 0.9567], ["Zr", 0.6271, 0.9888, 0.7802], ["O", 0.8585, 0.3306, 0.908], ["O", 0.3131, 0.6625, 0.6745], ["O", 0.3323, 0.1668, 0.6769], ["Zr", 0.9661, 0.014, 0.8052], ["O", 0.9204, 0.2291, 0.7309], ["O", 0.9084, 0.9723, 0.7325], ["Hf", 0.2941, 0.578, 0.7609], ["O", 0.097, 0.8899, 0.9021], ["O", 0.6389, 0.7121, 0.7291], ["O", 0.0072, 0.5153, 0.9576], ["Hf", 0.0213, 0.3518, 0.9353], ["O", 0.4688, 0.7341, 0.7828], ["Hf", 0.054, 0.585, 0.8264], ["Zr", 0.696, 0.5057, 0.9334], ["O", 0.3757, 0.0967, 0.7413], ["O", 0.6312, 0.8042, 0.9627], ["O", 0.843, 0.1964, 0.9575], ["O", 0.8654, 0.3903, 0.8404], ["O", 0.2426, 0.2391, 0.8501], ["O", 0.9745, 0.9775, 0.6772], ["O", 0.7914, 0.6368, 0.6778], ["Zr", 0.0835, 0.6744, 0.9226], ["O", 0.9076, 0.0931, 0.8502], ["O", 0.4989, 0.1387, 0.9062], ["O", 0.9604, 0.9818, 0.9591], ["O", 0.7735, 0.1846, 0.7874], ["O", 0.2838, 0.7366, 0.8394], ["O", 0.6873, 0.7398, 0.8512], ["Hf", 0.934, 0.3553, 0.7652], ["O", 0.5152, 0.3755, 0.7237], ["O", 0.1606, 0.2996, 0.6758], ["O", 0.0722, 0.6672, 0.8709], ["O", 0.3611, 0.7359, 0.7292], ["Hf", 0.6878, 0.3879, 0.8189], ["O", 0.2002, 0.8444, 0.6746], ["Zr", 0.4742, 0.8093, 0.934], ["O", 0.3169, 0.0147, 0.8636], ["Hf", 0.9071, 0.2718, 0.8674], ["O", 0.6756, 0.3281, 0.9546], ["O", 0.1299, 0.4809, 0.7946], ["O", 0.8777, 0.4844, 0.7877], ["Hf", 0.0135, 0.1413, 0.7074], ["O", 0.1124, 0.7352, 0.7928], ["Hf", 0.8153, 0.8062, 0.7063], ["Zr", 0.943, 0.7547, 0.8696], ["O", 0.5058, 0.9954, 0.9549], ["O", 0.5049, 0.467, 0.9592], ["Hf", 0.7986, 0.8467, 0.9367], ["O", 0.3399, 0.6658, 0.9601], ["O", 0.1229, 0.4435, 0.8519], ["O", 0.8779, 0.9125, 0.893], ["O", 0.3513, 0.4318, 0.7845], ["Hf", 0.2822, 0.6205, 0.8756], ["Zr", 0.5893, 0.6903, 0.809], ["Hf", 0.4154, 0.9475, 0.8363], ["O", 0.0351, 0.2311, 0.8998], ["Hf", 0.4353, 0.2247, 0.8684], ["O", 0.0097, 0.5387, 0.6774], ["Hf", 0.2201, 0.3707, 0.8208], ["Zr", 0.7244, 0.1776, 0.7066], ["O", 0.8775, 0.612, 0.9082], ["O", 0.178, 0.336, 0.9582], ["O", 0.5234, 0.3898, 0.9034], ["O", 0.2035, 0.2167, 0.7298], ["O", 0.6874, 0.3242, 0.6784], ["O", 0.1715, 0.8348, 0.956]]}, "structure_after_r2scan": {"lattice_angstrom": [[9.567, 5.524, 0.0], [-9.567, 5.524, 0.0], [0.0, 0.0, 44.2]], "sites_fractional": [["Ga", 0.0011, 0.5036, 0.6362], ["Ga", 0.1693, 0.833, 0.6335], ["Ga", 0.9982, 0.9967, 0.6358], ["Ga", 0.1622, 0.33, 0.6342], ["Ga", 0.3289, 0.6647, 0.6323], ["Ga", 0.3317, 0.1657, 0.6338], ["Ga", 0.4978, 0.5028, 0.6326], ["Ga", 0.6681, 0.8345, 0.6354], ["Ga", 0.5025, 0.0041, 0.6372], ["Ga", 0.6683, 0.3341, 0.6367], ["Ga", 0.8299, 0.6615, 0.6352], ["Ga", 0.8353, 0.1659, 0.6352], ["N", 0.1649, 0.6668, 0.6187], ["N", 0.3372, 0.0025, 0.6202], ["N", 0.1641, 0.1628, 0.6201], ["N", 0.328, 0.4968, 0.619], ["N", 0.501, 0.8365, 0.6215], ["N", 0.501, 0.3341, 0.6212], ["N", 0.6666, 0.6681, 0.6198], ["N", 0.8336, 0.9996, 0.6204], ["N", 0.6682, 0.1677, 0.6215], ["N", 0.8323, 0.4979, 0.6206], ["N", 0.9988, 0.8302, 0.6213], ["N", 0.9984, 0.3349, 0.6209], ["Ga", 0.1658, 0.6662, 0.5755], ["Ga", 0.3345, 0.0004, 0.5761], ["Ga", 0.166, 0.1658, 0.5761], ["Ga", 0.3321, 0.4992, 0.5754], ["Ga", 0.5008, 0.8348, 0.5767], ["Ga", 0.5008, 0.3333, 0.5765], ["Ga", 0.6672, 0.6675, 0.576], ["Ga", 0.8334, 0.0, 0.5764], ["Ga", 0.6668, 0.1669, 0.5769], ["Ga", 0.8334, 0.4996, 0.5766], ["Ga", 0.9996, 0.8329, 0.5766], ["Ga", 0.9997, 0.3341, 0.5766], ["N", 0.0, 0.5, 0.5615], ["N", 0.1667, 0.8333, 0.5615], ["N", 0.0, 0.0, 0.5615], ["N", 0.1667, 0.3333, 0.5615], ["N", 0.3333, 0.6667, 0.5615], ["N", 0.3333, 0.1667, 0.5615], ["N", 0.5, 0.5, 0.5615], ["N", 0.6667, 0.8333, 0.5615], ["N", 0.5, 0.0, 0.5615], ["N", 0.6667, 0.3333, 0.5615], ["N", 0.8333, 0.6667, 0.5615], ["N", 0.8333, 0.1667, 0.5615], ["Ga", 0.0, 0.5, 0.5173], ["Ga", 0.1667, 0.8333, 0.5173], ["Ga", 0.0, 0.0, 0.5173], ["Ga", 0.1667, 0.3333, 0.5173], ["Ga", 0.3333, 0.6667, 0.5173], ["Ga", 0.3333, 0.1667, 0.5173], ["Ga", 0.5, 0.5, 0.5173], ["Ga", 0.6667, 0.8333, 0.5173], ["Ga", 0.5, 0.0, 0.5173], ["Ga", 0.6667, 0.3333, 0.5173], ["Ga", 0.8333, 0.6667, 0.5173], ["Ga", 0.8333, 0.1667, 0.5173], ["N", 0.1667, 0.6667, 0.5028], ["N", 0.3333, 1.0, 0.5028], ["N", 0.1667, 0.1667, 0.5028], ["N", 0.3333, 0.5, 0.5028], ["N", 0.5, 0.8333, 0.5028], ["N", 0.5, 0.3333, 0.5028], ["N", 0.6667, 0.6667, 0.5028], ["N", 0.8333, 1.0, 0.5028], ["N", 0.6667, 0.1667, 0.5028], ["N", 0.8333, 0.5, 0.5028], ["N", 0.0, 0.8333, 0.5028], ["N", 1.0, 0.3333, 0.5028], ["Ga", 0.1667, 0.6667, 0.4585], ["Ga", 0.3333, 1.0, 0.4585], ["Ga", 0.1667, 0.1667, 0.4585], ["Ga", 0.3333, 0.5, 0.4585], ["Ga", 0.5, 0.8333, 0.4585], ["Ga", 0.5, 0.3333, 0.4585], ["Ga", 0.6667, 0.6667, 0.4585], ["Ga", 0.8333, 1.0, 0.4585], ["Ga", 0.6667, 0.1667, 0.4585], ["Ga", 0.8333, 0.5, 0.4585], ["Ga", 0.0, 0.8333, 0.4585], ["Ga", 1.0, 0.3333, 0.4585], ["N", 0.0, 0.5, 0.444], ["N", 0.1667, 0.8333, 0.444], ["N", 0.0, 0.0, 0.444], ["N", 0.1667, 0.3333, 0.444], ["N", 0.3333, 0.6667, 0.444], ["N", 0.3333, 0.1667, 0.444], ["N", 0.5, 0.5, 0.444], ["N", 0.6667, 0.8333, 0.444], ["N", 0.5, 0.0, 0.444], ["N", 0.6667, 0.3333, 0.444], ["N", 0.8333, 0.6667, 0.444], ["N", 0.8333, 0.1667, 0.444], ["Ga", 0.0, 0.5, 0.3997], ["Ga", 0.1667, 0.8333, 0.3997], ["Ga", 0.0, 0.0, 0.3997], ["Ga", 0.1667, 0.3333, 0.3997], ["Ga", 0.3333, 0.6667, 0.3997], ["Ga", 0.3333, 0.1667, 0.3997], ["Ga", 0.5, 0.5, 0.3997], ["Ga", 0.6667, 0.8333, 0.3997], ["Ga", 0.5, 0.0, 0.3997], ["Ga", 0.6667, 0.3333, 0.3997], ["Ga", 0.8333, 0.6667, 0.3997], ["Ga", 0.8333, 0.1667, 0.3997], ["N", 0.1667, 0.6667, 0.3853], ["N", 0.3333, 1.0, 0.3853], ["N", 0.1667, 0.1667, 0.3853], ["N", 0.3333, 0.5, 0.3853], ["N", 0.5, 0.8333, 0.3853], ["N", 0.5, 0.3333, 0.3853], ["N", 0.6667, 0.6667, 0.3853], ["N", 0.8333, 1.0, 0.3853], ["N", 0.6667, 0.1667, 0.3853], ["N", 0.8333, 0.5, 0.3853], ["N", 0.0, 0.8333, 0.3853], ["N", 1.0, 0.3333, 0.3853], ["H", 0.3333, 1.0, 0.3622], ["H", 0.1667, 0.1667, 0.3622], ["H", 0.3333, 0.5, 0.3622], ["H", 0.5, 0.8333, 0.3622], ["H", 0.6667, 0.6667, 0.3622], ["H", 0.6667, 0.1667, 0.3622], ["H", 0.8333, 0.5, 0.3622], ["H", 0.0, 0.8333, 0.3622], ["H", 1.0, 0.3333, 0.3622], ["Ga", 0.0016, 0.5053, 0.9998], ["Ga", 0.168, 0.8341, 0.9979], ["Ga", 0.9987, 0.0, 0.9994], ["Ga", 0.1715, 0.3343, 0.0011], ["Ga", 0.3334, 0.6655, 0.001], ["Ga", 0.3342, 0.1647, 0.9985], ["Ga", 0.5039, 0.4994, 0.0007], ["Ga", 0.662, 0.8306, 0.0034], ["Ga", 0.5015, 0.0002, 0.9988], ["Ga", 0.6676, 0.3306, 0.9977], ["Ga", 0.8334, 0.671, 0.002], ["Ga", 0.8353, 0.1678, 0.9994], ["N", 0.1675, 0.6691, 0.0144], ["N", 0.3347, 0.9993, 0.0132], ["N", 0.1675, 0.1655, 0.0139], ["N", 0.3372, 0.5, 0.0148], ["N", 0.4974, 0.8352, 0.0156], ["N", 0.5017, 0.3299, 0.014], ["N", 0.6651, 0.6652, 0.0164], ["N", 0.832, 0.0011, 0.0148], ["N", 0.6677, 0.1666, 0.0135], ["N", 0.8321, 0.5, 0.0136], ["N", 0.0035, 0.8355, 0.0143], ["N", 0.0035, 0.3367, 0.0137], ["Ga", 0.1667, 0.6676, 0.0585], ["Ga", 0.3335, 0.9997, 0.0579], ["Ga", 0.167, 0.1662, 0.0583], ["Ga", 0.3342, 0.5002, 0.0589], ["Ga", 0.4993, 0.8342, 0.0592], ["Ga", 0.5004, 0.3324, 0.0582], ["Ga", 0.6661, 0.6659, 0.0597], ["Ga", 0.8337, 0.0008, 0.0588], ["Ga", 0.6665, 0.1666, 0.0581], ["Ga", 0.8326, 0.4993, 0.0582], ["Ga", 0.0013, 0.8341, 0.0585], ["Ga", 0.0005, 0.3339, 0.0583], ["N", 0.0, 0.5, 0.0732], ["N", 0.1667, 0.8333, 0.0732], ["N", 0.0, 0.0, 0.0732], ["N", 0.1667, 0.3333, 0.0732], ["N", 0.3333, 0.6667, 0.0732], ["N", 0.3333, 0.1667, 0.0732], ["N", 0.5, 0.5, 0.0732], ["N", 0.6667, 0.8333, 0.0732], ["N", 0.5, 0.0, 0.0732], ["N", 0.6667, 0.3333, 0.0732], ["N", 0.8333, 0.6667, 0.0732], ["N", 0.8333, 0.1667, 0.0732], ["Ga", 0.0, 0.5, 0.1175], ["Ga", 0.1667, 0.8333, 0.1175], ["Ga", 0.0, 0.0, 0.1175], ["Ga", 0.1667, 0.3333, 0.1175], ["Ga", 0.3333, 0.6667, 0.1175], ["Ga", 0.3333, 0.1667, 0.1175], ["Ga", 0.5, 0.5, 0.1175], ["Ga", 0.6667, 0.8333, 0.1175], ["Ga", 0.5, 0.0, 0.1175], ["Ga", 0.6667, 0.3333, 0.1175], ["Ga", 0.8333, 0.6667, 0.1175], ["Ga", 0.8333, 0.1667, 0.1175], ["N", 0.1667, 0.6667, 0.132], ["N", 0.3333, 1.0, 0.132], ["N", 0.1667, 0.1667, 0.132], ["N", 0.3333, 0.5, 0.132], ["N", 0.5, 0.8333, 0.132], ["N", 0.5, 0.3333, 0.132], ["N", 0.6667, 0.6667, 0.132], ["N", 0.8333, 1.0, 0.132], ["N", 0.6667, 0.1667, 0.132], ["N", 0.8333, 0.5, 0.132], ["N", 0.0, 0.8333, 0.132], ["N", 1.0, 0.3333, 0.132], ["Ga", 0.1667, 0.6667, 0.1763], ["Ga", 0.3333, 1.0, 0.1763], ["Ga", 0.1667, 0.1667, 0.1763], ["Ga", 0.3333, 0.5, 0.1763], ["Ga", 0.5, 0.8333, 0.1763], ["Ga", 0.5, 0.3333, 0.1763], ["Ga", 0.6667, 0.6667, 0.1763], ["Ga", 0.8333, 1.0, 0.1763], ["Ga", 0.6667, 0.1667, 0.1763], ["Ga", 0.8333, 0.5, 0.1763], ["Ga", 0.0, 0.8333, 0.1763], ["Ga", 1.0, 0.3333, 0.1763], ["N", 0.0, 0.5, 0.1908], ["N", 0.1667, 0.8333, 0.1908], ["N", 0.0, 0.0, 0.1908], ["N", 0.1667, 0.3333, 0.1908], ["N", 0.3333, 0.6667, 0.1908], ["N", 0.3333, 0.1667, 0.1908], ["N", 0.5, 0.5, 0.1908], ["N", 0.6667, 0.8333, 0.1908], ["N", 0.5, 0.0, 0.1908], ["N", 0.6667, 0.3333, 0.1908], ["N", 0.8333, 0.6667, 0.1908], ["N", 0.8333, 0.1667, 0.1908], ["Ga", 0.0, 0.5, 0.235], ["Ga", 0.1667, 0.8333, 0.235], ["Ga", 0.0, 0.0, 0.235], ["Ga", 0.1667, 0.3333, 0.235], ["Ga", 0.3333, 0.6667, 0.235], ["Ga", 0.3333, 0.1667, 0.235], ["Ga", 0.5, 0.5, 0.235], ["Ga", 0.6667, 0.8333, 0.235], ["Ga", 0.5, 0.0, 0.235], ["Ga", 0.6667, 0.3333, 0.235], ["Ga", 0.8333, 0.6667, 0.235], ["Ga", 0.8333, 0.1667, 0.235], ["N", 0.1667, 0.6667, 0.2495], ["N", 0.3333, 1.0, 0.2495], ["N", 0.1667, 0.1667, 0.2495], ["N", 0.3333, 0.5, 0.2495], ["N", 0.5, 0.8333, 0.2495], ["N", 0.5, 0.3333, 0.2495], ["N", 0.6667, 0.6667, 0.2495], ["N", 0.8333, 1.0, 0.2495], ["N", 0.6667, 0.1667, 0.2495], ["N", 0.8333, 0.5, 0.2495], ["N", 0.0, 0.8333, 0.2495], ["N", 1.0, 0.3333, 0.2495], ["H", 0.3333, 1.0, 0.2726], ["H", 0.1667, 0.1667, 0.2726], ["H", 0.3333, 0.5, 0.2726], ["H", 0.5, 0.8333, 0.2726], ["H", 0.6667, 0.6667, 0.2726], ["H", 0.6667, 0.1667, 0.2726], ["H", 0.8333, 0.5, 0.2726], ["H", 0.0, 0.8333, 0.2726], ["H", 1.0, 0.3333, 0.2726], ["Zr", 0.3467, 0.3443, 0.9323], ["O", 0.1458, 0.5341, 0.9097], ["O", 0.8405, 0.1587, 0.6774], ["O", 0.6652, 0.8211, 0.6776], ["Zr", 0.2954, 0.0034, 0.9219], ["O", 0.4688, 0.5055, 0.6736], ["O", 0.3416, 0.4949, 0.7256], ["O", 0.0256, 0.9468, 0.8438], ["Hf", 0.6847, 0.1603, 0.9245], ["Zr", 0.173, 0.6726, 0.703], ["Zr", 0.7109, 0.9359, 0.8727], ["O", 0.7177, 0.1252, 0.8783], ["O", 0.785, 0.3767, 0.733], ["Hf", 0.8954, 0.69, 0.7804], ["Hf", 0.2251, 0.9409, 0.7723], ["O", 0.0127, 0.9012, 0.7786], ["O", 0.255, 0.1208, 0.7917], ["O", 0.499, 0.755, 0.8891], ["Zr", 0.4823, 0.6762, 0.7013], ["O", 0.4128, 0.9669, 0.7933], ["O", 0.8667, 0.6692, 0.7347], ["O", 0.6923, 0.9658, 0.9191], ["O", 0.4153, 0.5674, 0.8408], ["O", 0.3085, 0.8159, 0.9096], ["Hf", 0.3269, 0.3362, 0.6989], ["O", 0.3588, 0.4837, 0.8989], ["O", 0.5645, 0.3384, 0.7849], ["O", 0.903, 0.6619, 0.8301], ["O", 0.1027, 0.5327, 0.7396], ["O", 0.677, 0.6632, 0.9101], ["O", 0.8091, 0.6817, 0.9609], ["O", 0.1969, 0.8488, 0.7303], ["Hf", 0.3389, 0.0131, 0.7011], ["O", 0.0551, 0.2229, 0.7987], ["O", 0.5837, 0.4227, 0.8481], ["O", 0.7587, 0.9373, 0.795], ["O", 0.5139, 0.0399, 0.6801], ["O", 0.2729, 0.1729, 0.9028], ["O", 0.7072, 0.6576, 0.7901], ["Hf", 0.3878, 0.2767, 0.7654], ["O", 0.5498, 0.1727, 0.8385], ["Zr", 0.7035, 0.4919, 0.7117], ["Hf", 0.0831, 0.0879, 0.8793], ["Hf", 0.5463, 0.5609, 0.8751], ["O", 0.6194, 0.0469, 0.7381], ["O", 0.5804, 0.916, 0.8353], ["O", 0.3282, 0.1608, 0.9566], ["Zr", 0.6233, 0.0141, 0.7809], ["O", 0.8647, 0.3345, 0.9083], ["O", 0.3207, 0.6613, 0.6736], ["O", 0.3253, 0.1613, 0.6767], ["Zr", 0.9689, 0.0245, 0.8062], ["O", 0.9087, 0.2332, 0.7326], ["O", 0.8816, 0.97, 0.7313], ["Hf", 0.2945, 0.5798, 0.7616], ["O", 0.0982, 0.9041, 0.9022], ["O", 0.6367, 0.6541, 0.7215], ["O", 0.0145, 0.5193, 0.9577], ["Hf", 0.0264, 0.3554, 0.9358], ["O", 0.4659, 0.7393, 0.782], ["Hf", 0.0588, 0.5982, 0.8272], ["Zr", 0.7021, 0.5088, 0.9333], ["O", 0.3695, 0.1005, 0.742], ["O", 0.635, 0.8062, 0.9624], ["O", 0.8487, 0.2002, 0.9578], ["O", 0.8766, 0.4007, 0.8418], ["O", 0.2442, 0.2417, 0.8499], ["O", 0.9734, 0.9788, 0.6773], ["O", 0.8031, 0.6435, 0.6766], ["Zr", 0.0886, 0.6775, 0.9222], ["O", 0.9117, 0.0983, 0.8507], ["O", 0.5046, 0.1414, 0.9063], ["O", 0.9641, 0.9849, 0.9591], ["O", 0.7496, 0.2153, 0.791], ["O", 0.2821, 0.7308, 0.8404], ["O", 0.6988, 0.7458, 0.8523], ["Hf", 0.9358, 0.3799, 0.7632], ["O", 0.4992, 0.3639, 0.7239], ["O", 0.15, 0.2949, 0.6754], ["O", 0.0711, 0.679, 0.8714], ["O", 0.3669, 0.7336, 0.728], ["Hf", 0.6901, 0.3523, 0.8175], ["O", 0.2062, 0.8464, 0.6744], ["Zr", 0.4784, 0.8152, 0.9342], ["O", 0.3175, 0.0134, 0.8653], ["Hf", 0.9176, 0.2783, 0.868], ["O", 0.6807, 0.3314, 0.9549], ["O", 0.1321, 0.4916, 0.795], ["O", 0.8772, 0.496, 0.7885], ["Hf", 0.9984, 0.1419, 0.7078], ["O", 0.118, 0.7468, 0.7933], ["Hf", 0.8213, 0.8077, 0.705], ["Zr", 0.9388, 0.7599, 0.8696], ["O", 0.5129, 0.0006, 0.9555], ["O", 0.5112, 0.4727, 0.9591], ["Hf", 0.8032, 0.8482, 0.9369], ["O", 0.3433, 0.6711, 0.9601], ["O", 0.1293, 0.4441, 0.8525], ["O", 0.8799, 0.9197, 0.8937], ["O", 0.3422, 0.4309, 0.7833], ["Hf", 0.2917, 0.6157, 0.8759], ["Zr", 0.5989, 0.7271, 0.8102], ["Hf", 0.4114, 0.9416, 0.8379], ["O", 0.043, 0.2372, 0.9004], ["Hf", 0.4414, 0.225, 0.8689], ["O", 0.0222, 0.5392, 0.6766], ["Hf", 0.2221, 0.3741, 0.8211], ["Zr", 0.7222, 0.1966, 0.7065], ["O", 0.8841, 0.615, 0.9094], ["O", 0.1853, 0.3421, 0.9582], ["O", 0.5309, 0.3916, 0.9036], ["O", 0.1848, 0.2086, 0.7295], ["O", 0.6816, 0.337, 0.6791], ["O", 0.1726, 0.8384, 0.9557]]}, "definitions": "The barrier for holes is the channel's valence edge less the insulator's, and that for electrons is the insulator's conduction edge less the channel's. By our own rule, the glass's valence edge passes over one filled level for every 20 anions, which in oxides usually puts it 0.2 to 0.7 eV under the highest, and with nitrogen can put it further. Its conduction edge passes over up to as many empty levels that are spread over fewer than ten atoms.", "run_times": ["r²SCAN and HSE06 on the channel's crystal (4 atoms): 11 s on 16 vCPUs (Intel Xeon).", "melt, quench and vibrations of the glass with PET-MAD, 6 runs (99 atoms): 1,323 to 3,395 s each on 4 vCPUs (AMD EPYC, Intel Xeon).", "r²SCAN relaxation of the glass in the DFT code, 6 runs (99 atoms): 97 to 280 s each on 16 vCPUs (AMD EPYC, Intel Xeon).", "levels of the glass in the DFT code, once with HSE06 and twice with dielectric-dependent PBE0, 6 runs (99 atoms): 339 to 911 s each on 16 vCPUs (AMD EPYC, Intel Xeon).", "melt and quench of the insulator on the channel with PET-MAD, 10 runs (282 atoms): 814 to 1,412 s each on 16 vCPUs (AMD EPYC, Intel Xeon).", "r²SCAN relaxation of the stack in the DFT code, 10 runs (372 atoms): 387 to 1,200 s each on 16 vCPUs (AMD EPYC, Intel Xeon)."]}